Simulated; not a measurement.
{"formula": "Cs3Ca2SnCl9", "space_group": "P-3m1", "property": "Mössbauer parameters", "of": {"nucleus": "119Sn"}, "method": {"name": "r²SCAN+rVV10", "program": "dft", "known_error": "In our tests its isomer shifts missed 27 measured ones by 0.12 mm/s on average, and its splittings were typically a quarter off, and too large for tin(II)."}, "notes": ["The parameters are for atoms at rest. Velocities are for the γ ray of 23.87 keV. The splitting has the sign of eQVzz, for the excited level's tabulated quadrupole moment Q of −132 mb (Stone, IAEA, INDC(NDS)-0833, 2021).", "The isomer shift is against CaSnO₃ or SnO₂, from the density at the nucleus by a straight line that is fitted to the measured shifts of 27 sites. How well it ranks similar crystals hasn't been tested.", "Spin–orbit coupling is left out, which can move the gradients at and beside Sn. In our tests it moved some heavy elements' by next to nothing, and Bi's in Bi₂Se₃ by over half.", "The remaining notes are on the crystal's structure and ground state.", "The gap of a halide in r²SCAN+rVV10 is typically 25 to 35% too narrow, by our tests.", "With spin–orbit coupling a gap in r²SCAN+rVV10 is usually too narrow, so it needn't be nearer the real one than the gap without."], "structure": {"cell": {"a": 7.674, "c": 9.409}, "sites": [["Cs", "1a", 0, 0, 0], ["Cs", "2d", "1/3", "2/3", 0.3352], ["Ca", "2d", "1/3", "2/3", 0.8395], ["Sn", "1b", 0, 0, 0.5], ["Cl", "3e", 0.5, 0, 0], ["Cl", "6i", 0.1699, 0.8301, 0.6718]], "relaxed_in": "r²SCAN+rVV10", "starting_structure": "a calculated one from the Alexandria database"}, "values": {"sites": {"Sn": {"isomer_shift_mm_per_s": 4.43, "quadrupole_splitting_mm_per_s": 0.02, "Vzz_1e21_V_per_m2": -0.2, "asymmetry": 0, "Vzz_axis": "along c"}}}, "ground_state": {"method": "r²SCAN+rVV10", "program": "dft", "energy_above_hull_meV_per_atom": 20, "magnetic_order": "none"}, "notes_on_the_results": {"notes": ["By Löwdin's projections, Sn's valence shell holds 1.93 s and 1.32 p electrons, of which the p orbital along the axis of Vzz holds 0.44 electrons, and the two across it 0.44 each on average. These counts move charge from anions to cations, so they compare only between sites with like neighbours, and to about 0.03 electron. In our tests an imbalance of under 0.2 electron followed the gradient poorly. In a few test crystals an s electron was worth about +3.6 mm/s of shift, and a p electron −0.4."]}, "run_times": {"this_property": ["r²SCAN+rVV10 single point with electric field gradients (15 atoms, 100 k-points): 42 s on 4 vCPUs (Intel Xeon).", "r²SCAN+rVV10 single point (15 atoms, 100 k-points): 48 s on 4 vCPUs (Intel Xeon).", "Together these used 6.0 vCPU-minutes."]}}